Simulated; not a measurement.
{"formula": "Y2S", "space_group": "P4/nmm", "property": "orbital make-up of the electronic states", "method": {"name": "r²SCAN+rVV10, with Löwdin's projections of the states", "program": "our DFT code", "known_error": "In our tests on 61 crystals, our DFT code and VASP agreed within 0.05 eV on a centre and 1 point on a share nine times in ten, but another choice of orbitals often changes a share by 10 to 60% of itself, and typically moves a centre by 0.1 eV, or by 0.3 for an early metal's d and 0.7 for a metal's p."}, "notes": ["Our DFT code projects the states on free atoms' orbitals, made orthogonal by Löwdin's method, and our own script averages over energy, so counts and shares are approximate.", "A shell's centre is the mean energy of the middle 80% of its filled states, over all its element's atoms, and its marks are the means around their 10% and 90% points. Its count includes its share of the bonds, so a formally empty shell has one too.", "Energies are from the Fermi level, and states are counted down to −17 eV. A shell may have gaps between its marks, so its centre is a mean and needn't be a level. Weight in a distant band can pull a mark far out, and the centre too.", "Densities of states are of both spins, and are converged to about 5%, except beside narrow peaks and in dips. Those at the Fermi level are averaged over about 0.1 eV, so beside a steep edge they take in its tail.", "The rest of the states lies in shells that aren't named, such as most elements' outer s, or in no orbital, as between the atoms. Most metals' empty p shells aren't projected on, so their neighbours' counts and shares take in part of that weight.", "The d shell of Y is wide enough to take in part of the neighbours' states, so its weight in the filled states and at the Fermi level can be too high."], "caution": "The crystal's structure or ground state is in some doubt; see the notes after the results.", "values": {"filled_shells": {"Y 4d": {"electrons_per_atom": 2.1, "centre_eV": -2.13, "lower_mark_eV": null, "upper_mark_eV": -0.3}, "S 3p": {"electrons_per_atom": 4.6, "centre_eV": -5.3, "lower_mark_eV": -6.3, "upper_mark_eV": -4.4}}, "states_at_the_fermi_level_per_eV_per_atom": 0.34, "mean_states_per_eV_per_atom_in_ranges_from_the_fermi_level": {"−1.5 to 0 eV": 0.71, "−0.3 to 0 eV": 0.63, "0 to 0.3 eV": 0.37, "0 to 1.5 eV": 0.79}, "shares_at_the_fermi_level_percent": {"Y 4d": 86, "S 3p": 4, "the rest": 10}, "states_at_the_fermi_level_per_eV_per_atom_of_its_element": {"Y 4d": 0.43, "S 3p": 0.041}}, "structure": {"origin_choice": 2, "cell": {"a": 3.895, "c": 10.13}, "sites": [["Y", "2c", 0.25, 0.25, 0.104], ["Y", "2c", 0.25, 0.25, 0.6429], ["S", "2c", 0.25, 0.25, 0.3749]], "relaxed_in": "r²SCAN+rVV10", "starting_structure": "a calculated one from the Open Quantum Materials Database"}, "ground_state": {"method": "r²SCAN+rVV10", "program": "our DFT code", "energy_above_hull_meV_per_atom": 9, "magnetic_order": "antiferromagnetic"}, "notes_on_the_results": {"notes": ["Part of Y 4d lies far down, among the s bands, which pull its lower mark down to −8.0 eV, so that isn't given as a value.", "Within 1.5 eV of the Fermi level the density of states, per eV and atom and averaged over about 0.1 eV, is highest (1.20) at +1.00 eV. Within 1.5 eV of the Fermi level it is lowest (0.33) at +0.05 eV.", "The remaining notes are on the crystal's structure and ground state.", "Only some starts reach its moments, and DFT often gives such a metal moments that the real one lacks, so this one's may not be real."]}, "run_times": {"this_property": ["Our DFT code, r²SCAN+rVV10 single point with density of states, 2 runs (12 atoms, 243 k-points, 1,156-point k-mesh for the density of states, spin-polarised): 35 to 40 s each on 16 vCPUs (AMD EPYC)."]}}